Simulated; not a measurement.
{"material": "amorphous Ta₆₄Si₁₈Hf₁₂Ti₆ oxide", "family": "amorphous high-κ oxides", "design": {"base": "Ta", "second": "Hf", "second_percent": 12, "third": "Ti", "third_percent": 6, "fourth": "Si", "fourth_percent": 18, "nitrogen": 0}, "nominal_atomic_percent": {"Hf": 3.61, "O": 69.88, "Si": 5.42, "Ta": 19.28, "Ti": 1.81}, "method": "One cell of this glass, which learned potentials quenched from the melt and DFT then relaxed. One cell's values scatter about the glass's. Springs kept the hot anions from pairing. So fast a quench leaves more disorder than a real glass has, and the composition may really crystallise or unmix. VASP then calculated the cells in r²SCAN+rVV10 at one k-point, without spin. A cell counts as relaxed if no force is over 0.15 eV/Å. A learned potential proposes how the ions follow a strain or a field, and directions in which it slides are pinned. That can leave one cell's modulus a fifth too high. The moduli are Voigt's averages, an upper bound. Neighbours are counted within 1.32 times the cation's usual distance to its three nearest anions, and their means are over the cations. The mean bond length averages each kind of bond's median. The formation energy is from the elements' crystals and molecules, whose runs had their own cutoff and k-meshes, with no correction. The electrons' responses are plain r²SCAN's. The spectrum is of independent electrons on a finer mesh, with the empty bands raised by HSE06's shift. Tauc's line is fitted where α is 30,000 to 200,000 per cm, and no gap is given where it ends well below the cells' lowest transitions. The index is at 633 nm, from ε∞ in a finite field, with that spectrum's dispersion.", "check_against_measurements": {"summary": "Against measurements on dense films and bulk glasses of oxides and oxynitrides, this method's mean error, and its root-mean-square error in a change, were: density 1% low and 5% (45 cases); Young's modulus 18% low and 21% (29 cases); index 1% high and 3% (34 cases); dielectric constant κ 3% low and 37% (76 cases); Tauc gap 13% low and 23% (31 cases, and 1 with no value). Over amorphous materials of all sorts, they were 1% high and 2% for 50 bond lengths, and 1% high and 13% for 53 coordination numbers. No formation energy or thermal conductivity was compared.", "properties": {"density": {"bar": "met", "least_change_taken_as_resolved": "12%"}, "Young's modulus": {"bar": "missed, with an error in a change of 21% (23% among films), against a bar of 11% and 64% for predicting no change", "least_change_taken_as_resolved": "26%"}, "refractive index": {"bar": "missed, with an error in a change of 4.1% among films, against a bar of 3.5% and 19% for predicting no change", "least_change_taken_as_resolved": "7%"}, "dielectric constant κ": {"bar": "missed, with an error in a change of 37% (45% among films), against a bar of 15% and 90% for predicting no change", "least_change_taken_as_resolved": "57%"}, "Tauc gap": {"bar": "missed, with an error in a change of 23%, against a bar of 9% and 39% for predicting no change", "least_change_taken_as_resolved": "26%"}, "mean bond length": {"bar": "missed, with an error in a change of 2.7% among films, against a bar of 2% and 22% for predicting no change", "least_change_taken_as_resolved": "4%"}, "mean coordination number": {"bar": "missed, with an error in a change of 13% (15% among films), against a bar of 10% and 69% for predicting no change", "least_change_taken_as_resolved": "17%"}}}, "atoms_in_the_cell": {"Hf": 4, "O": 72, "Si": 6, "Ta": 20, "Ti": 1}, "density_g_per_cm3": 6.357, "youngs_modulus_gpa": 92.262, "mean_coordination": 5.387, "mean_bond_length_angstrom": 1.927, "formation_energy_ev_per_atom": -3.094, "static_dielectric_constant": 11.739, "refractive_index": 1.945, "tauc_gap_ev": 4.935, "bulk_modulus_gpa": 66.999, "shear_modulus_gpa": 36.31, "electronic_dielectric_constant": 3.653, "hse06_gap_between_levels_at_gamma_ev": 5.0, "failures": [], "structure_from_the_learned_potential": {"cubic_cell_side_angstrom": 11.472, "positions_angstrom": {"Hf": [[1.364, 8.936, 7.651], [0.589, 0.225, 0.871], [2.484, 5.659, 11.137], [4.946, 7.081, 1.524]], "O": [[6.838, 1.809, 6.699], [2.682, 1.0, 1.407], [0.443, 7.844, 2.217], [4.097, 8.546, 2.75], [2.856, 6.526, 1.631], [5.389, 10.827, 11.349], [9.108, 3.715, 10.949], [10.941, 3.177, 4.273], [7.819, 8.444, 8.102], [5.574, 6.71, 3.819], [5.075, 2.041, 11.413], [3.505, 11.326, 4.211], [8.935, 10.055, 5.792], [8.677, 3.835, 6.087], [0.043, 8.452, 9.075], [7.043, 3.539, 1.344], [6.639, 10.673, 7.213], [1.963, 7.052, 7.27], [5.928, 8.299, 6.344], [10.095, 7.867, 11.266], [3.289, 0.134, 10.291], [10.532, 9.836, 4.004], [0.744, 4.555, 10.884], [8.852, 5.958, 1.147], [10.301, 6.472, 4.141], [10.612, 10.193, 0.741], [1.644, 10.376, 5.974], [4.406, 2.982, 3.452], [11.341, 0.769, 5.12], [3.191, 5.277, 9.331], [4.651, 5.837, 11.365], [3.408, 5.31, 4.812], [5.422, 9.176, 8.975], [1.188, 1.944, 11.205], [5.256, 5.069, 2.099], [6.933, 5.709, 7.355], [6.59, 4.464, 10.448], [0.217, 4.917, 5.999], [6.17, 4.23, 5.235], [1.652, 9.867, 0.686], [9.022, 11.276, 9.826], [0.287, 10.939, 10.182], [3.664, 8.997, 5.34], [0.072, 1.008, 2.577], [8.771, 8.495, 2.721], [1.77, 9.445, 3.491], [8.741, 5.778, 9.477], [3.183, 2.687, 9.183], [8.763, 4.454, 3.495], [10.562, 3.531, 1.427], [0.074, 10.667, 7.74], [9.535, 6.242, 6.514], [1.46, 7.513, 11.273], [1.452, 6.969, 4.619], [7.747, 0.347, 4.599], [7.958, 3.392, 8.577], [7.363, 0.932, 0.443], [6.735, 7.474, 0.883], [9.601, 0.499, 7.179], [8.8, 11.272, 2.335], [6.644, 9.485, 3.885], [1.938, 2.074, 3.905], [10.839, 2.235, 9.283], [2.664, 4.224, 7.044], [8.072, 9.598, 0.201], [3.937, 8.497, 0.158], [11.341, 8.656, 6.025], [2.722, 9.368, 9.06], [3.379, 3.733, 0.294], [10.303, 1.225, 0.202], [5.217, 0.749, 2.175], [5.131, 3.822, 7.876]], "Si": [[3.591, 4.06, 8.342], [0.316, 1.828, 3.95], [6.411, 9.16, 7.673], [5.794, 0.691, 0.67], [2.612, 10.07, 4.736], [8.088, 4.324, 9.854]], "Ta": [[8.375, 6.65, 7.833], [10.823, 10.632, 5.935], [8.91, 11.29, 0.391], [5.397, 4.103, 0.391], [11.406, 7.935, 4.102], [9.961, 4.683, 5.068], [8.793, 4.222, 1.676], [8.55, 7.926, 0.986], [0.142, 8.887, 10.88], [8.521, 10.194, 3.811], [10.542, 0.394, 8.987], [5.294, 8.42, 4.54], [3.534, 1.333, 3.05], [1.886, 5.675, 6.04], [6.865, 3.624, 6.997], [3.084, 1.884, 10.857], [4.928, 4.709, 4.012], [11.039, 3.119, 11.067], [4.146, 9.773, 10.258], [2.221, 8.377, 1.793]], "Ti": [[7.844, 0.288, 6.391]]}}, "structure_relaxed_by_dft": {"cubic_cell_side_angstrom": 11.42, "positions_angstrom": {"Hf": [[1.345, 8.904, 7.613], [0.605, 0.207, 0.855], [2.479, 5.636, 11.097], [4.94, 7.043, 1.537]], "O": [[6.745, 1.8, 6.639], [2.684, 0.981, 1.4], [0.425, 7.843, 2.177], [4.091, 8.523, 2.766], [2.844, 6.491, 1.654], [5.354, 10.762, 11.332], [9.056, 3.668, 10.932], [10.875, 3.178, 4.222], [7.785, 8.416, 8.127], [5.61, 6.69, 3.78], [5.062, 2.036, 11.325], [3.525, 11.282, 4.229], [8.878, 9.999, 5.775], [8.643, 3.809, 6.112], [11.419, 8.402, 9.005], [6.991, 3.468, 1.333], [6.601, 10.625, 7.171], [1.961, 7.029, 7.239], [5.911, 8.241, 6.334], [10.054, 7.795, 11.198], [3.272, 0.127, 10.242], [10.483, 9.83, 3.975], [0.739, 4.548, 10.86], [8.839, 5.89, 1.174], [10.244, 6.424, 4.063], [10.57, 10.12, 0.732], [1.621, 10.352, 5.958], [4.374, 2.986, 3.468], [11.274, 0.786, 5.092], [3.152, 5.256, 9.282], [4.612, 5.823, 11.32], [3.412, 5.374, 4.77], [5.368, 9.133, 8.938], [1.177, 1.939, 11.176], [5.24, 5.034, 2.085], [6.94, 5.679, 7.402], [6.592, 4.532, 10.418], [0.205, 4.903, 5.962], [6.161, 4.25, 5.242], [1.672, 9.823, 0.659], [8.976, 11.138, 9.737], [0.319, 10.873, 10.147], [3.637, 8.945, 5.349], [0.03, 1.002, 2.536], [8.753, 8.436, 2.723], [1.768, 9.436, 3.468], [8.819, 5.705, 9.414], [3.125, 2.669, 9.116], [8.658, 4.412, 3.505], [10.516, 3.441, 1.453], [0.068, 10.645, 7.731], [9.464, 6.243, 6.414], [1.472, 7.47, 11.206], [1.416, 6.968, 4.569], [7.801, 0.412, 4.581], [7.89, 3.309, 8.587], [7.349, 0.93, 0.371], [6.719, 7.385, 0.852], [9.553, 0.519, 7.161], [8.724, 11.213, 2.281], [6.608, 9.488, 3.884], [1.915, 2.053, 3.862], [10.802, 2.275, 9.215], [2.642, 4.2, 6.971], [8.015, 9.507, 0.176], [3.903, 8.447, 0.205], [11.275, 8.63, 5.997], [2.66, 9.311, 9.066], [3.36, 3.711, 0.292], [10.263, 1.174, 0.103], [5.233, 0.784, 2.171], [5.094, 3.813, 7.863]], "Si": [[3.544, 4.044, 8.287], [0.293, 1.828, 3.904], [6.388, 9.114, 7.656], [5.787, 0.702, 0.658], [2.605, 10.033, 4.733], [8.077, 4.303, 9.815]], "Ta": [[8.394, 6.641, 7.818], [10.757, 10.611, 5.923], [8.862, 11.189, 0.342], [5.388, 4.08, 0.378], [11.31, 7.921, 4.049], [9.893, 4.67, 5.044], [8.751, 4.143, 1.686], [8.532, 7.847, 0.985], [0.15, 8.834, 10.815], [8.479, 10.167, 3.789], [10.503, 0.41, 8.982], [5.274, 8.388, 4.53], [3.533, 1.329, 3.049], [1.874, 5.675, 5.989], [6.827, 3.612, 6.997], [3.07, 1.89, 10.802], [4.93, 4.712, 4.0], [10.99, 3.107, 11.013], [4.112, 9.724, 10.237], [2.234, 8.347, 1.796]], "Ti": [[7.807, 0.319, 6.377]]}}, "run_times": ["melt and quench on the learned potential PET-MAD-S 1.6 (with VASP's single points, to correct its pressure), 6 runs (96 to 103 atoms): 5,607 to 11,874 s each on 4 vCPUs (AMD EPYC, Intel Xeon).", "r²SCAN+rVV10 relaxation in VASP, 6 runs (96 to 103 atoms): 792 to 3,011 s each on 16 vCPUs (AMD EPYC, Intel Xeon).", "r²SCAN response to a field in VASP, 4 runs (96 to 103 atoms): 2,126 to 3,238 s each on 16 vCPUs (AMD EPYC).", "r²SCAN+rVV10 force constants in VASP, 4 runs (96 to 103 atoms): 618 to 913 s each on 16 vCPUs (AMD EPYC, Intel Xeon).", "r²SCAN+rVV10 elastic constants in VASP, 6 runs (96 to 103 atoms): 1,070 to 2,838 s each on 16 vCPUs (AMD EPYC, Intel Xeon).", "HSE06 levels in VASP, 4 runs (96 to 103 atoms): 243 to 475 s each on 16 vCPUs (AMD EPYC).", "r²SCAN optical spectrum in VASP, 4 runs (96 to 103 atoms): 572 to 997 s each on 16 vCPUs (AMD EPYC).", "r²SCAN response to a field in VASP (again, by damped steps, as the Born charges had missed their sum rule) (103 atoms): 5,249 s on 16 vCPUs (AMD EPYC)."]}